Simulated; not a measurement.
{"formula": "Zn2SnO4", "space_group": "Cmmm", "property": "point defect", "of": {"defect": "Cl on O's site", "site": ["O", "4g", 0.2533, 0, 0]}, "method": {"name": "HSE06 supercell at one k-point, with the atoms held where r²SCAN left them after a search in PBEsol, and corrected for its size", "program": "VASP 6.6.1, with our DFT code for the band gap and the permittivities, and pydefect 0.10.1 for the correction"}, "notes": ["Charges from +1 to −1 were calculated, in a supercell of 63 atoms whose images lie 9.5 Å apart. There, at one mean-value k-point, away from Γ, VASP relaxed twelve defect structures with PBEsol, and then, with r²SCAN, the best at each charge that the defect held. A relaxation stops, often at its first step in the second functional, once it is predicted to gain under 4 meV more in the first or 8 meV in the second, and that gain is counted. One that runs out of steps may have up to 50 meV left. The size correction (after Kumagai and Oba) uses a static permittivity of 9 to 41 by axis. Of two sites it is on the one that is lowest at a charge of +1, by 0.03 eV in PBEsol. Its other charges were started only there, and on another site its levels may differ.", "Only the nearest neighbours are listed, so longer bonds may be left out.", "The remaining notes are on the crystal's structure and ground state.", "The gap of an oxide of Zn, Cd, In or tetravalent Sn in r²SCAN is often half the real one."], "caution": "Some of these results are doubtful; see the notes after them.", "values": {"host_band_gap_eV": 2.48, "stable_charges": [1, 0], "transition_levels": [{"charges": "+1/0", "above_valence_band_eV": 2.47, "below_conduction_band_eV": 0.01, "kind": "shallow donor"}]}, "structure": {"cell": {"a": 5.701, "b": 8.912, "c": 3.222}, "sites": [["Zn", "4i", 0, 0.163, 0], ["Sn", "2c", 0.5, 0, 0.5], ["O", "4g", 0.2533, 0, 0], ["O", "4j", 0, 0.2759, 0.5]], "relaxed_in": "r²SCAN", "starting_structure": "a guess, made by putting other elements into another crystal's structure, and relaxing or resizing it with learned potentials"}, "ground_state": {"method": "r²SCAN", "program": "our DFT code", "energy_above_hull_meV_per_atom": 51, "magnetic_order": "none"}, "notes_on_the_results": {"notes": ["VASP then ran HSE06 on two of the defect's structures and on the perfect cell, with the atoms held. Those are the states that were stable in r²SCAN or might become so, and the hybrid hasn't tested any other charge. The valence-band top is the perfect cell's highest level, moved by r²SCAN's step from its k-point to the true top, and the gap of 2.5 eV is HSE06's by our DFT code. These values leave out spin–orbit coupling, which hardly changes the ground state's gap.", "As the Fermi level rises through the gap, the defect's charge goes from +1 to 0. (+1/0) is shallow: no deeper state of its electron was found, and a hydrogen-like model with a calculated band mass of 0.21 free-electron masses binds it by roughly 0.012 eV. No negative state was found to be stable in the gap.", "Counting from the valence-band top, the study from r²SCAN's energies, in the same gap, has (+1/0) shallow, about 0.012 eV from the conduction-band bottom by a hydrogen-like model.", "At a charge of +1, it has 2 Zn at 2.50 Å, 2 Sn at 2.50 to 2.53 Å and 1 O at 2.78 Å, where O had 2 Zn at 2.05 Å, 2 Sn at 2.14 Å and 1 O at 2.89 Å, and lies 0.3 Å off the site, and 2 Zn atoms have moved 0.7 Å away from the defect's site.", "In HSE06 some of the charge is in a band at a charge of 0, so that state is left out.", "At a charge of −1 the extra electrons spread widely from each of the search's usual starting structures that settled in PBEsol, whose conduction band lies too low. So four distorted starting structures were relaxed again at a k-point where that band lies 1.27 eV higher. The lowest structure that kept those electrons localised was relaxed in r²SCAN at the usual k-point, but gave no such state there. A DX centre isn't ruled out.", "These further numbers aren't settled. A state at a charge of 0 isn't counted, since some of the charge is in a band. If it is counted, then by HSE06's own states, at +1 and 0, (+1/0) lies 0.75 eV inside the conduction band. The energy of so spread an electron depends on the cell. At its one k-point, the perfect crystal's lowest empty level lies 0.96 eV above the conduction-band bottom, and the electron gains up to 0.18 eV by exchange with itself.", "A shallow level's depth isn't the hybrid's own, since the model takes its mass and permittivity from the study in r²SCAN. HSE06 often makes so wide a gap too narrow, by a few tenths of an eV or, in the widest, by over 2 eV, so levels may lie further from one edge or both than is given, and one just inside the true gap may be missed.", "The remaining notes are on the crystal's structure and ground state.", "Another structure of this formula, one from the Materials Project in space group Imma, lies 32 meV per atom below the crystal."], "on_the_method": {"known_error": "Twenty donors' levels were 0.13 eV from measured ones on average, but the eight deeper than 0.1 eV were 0.3 off and the worst 1.2."}}, "run_times": {"this_property": ["Our DFT code, r²SCAN single point (7 atoms, 120 k-points): 4 s on 4 vCPUs (AMD EPYC).", "Our DFT code, HSE06 single point with band energies (7 atoms, 225 k-points, bands at 3 k-points): 39 s on 16 vCPUs (AMD EPYC).", "Our DFT code, r²SCAN single point with band energies (7 atoms, 250 k-points, bands at 4 k-points): 6 s on 4 vCPUs (AMD EPYC).", "Our DFT code, r²SCAN DFPT Γ-point phonons, permittivity and Born charges with their ground state (7 atoms, 288 k-points, further k-points of its own for the field's response): 37 s on 16 vCPUs (AMD EPYC).", "pydefect, finite-size charge corrections, 13 runs: 2 to 3 s each on 4 vCPUs (AMD EPYC), summing to 31 s.", "Its runs, timed or not, include those on the perfect crystal, and the semilocal search for the defect's structures."]}}